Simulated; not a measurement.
{"formula": "CdP2", "space_group": "P4_32_12", "property": "the electronic and static permittivities, Born charges and optical vibrations at Γ", "method": {"name": "a repeat of the dielectric response, starting from the crystal as relaxed in r²SCAN", "program": "VASP 6.6.1", "run_in": "r²SCAN", "the_first_calculation_was_run_in": "r²SCAN", "as_run": ["VASP calculated the response to a field from finite fields, and the vibrations at Γ from displacements in r²SCAN, for the crystal as our DFT code relaxed it."], "by_quantity": ["birefringence: r²SCAN, of the electrons alone, at long wavelengths; in size", "refractive index: r²SCAN, of the electrons alone, at long wavelengths"], "the_first_calculation_in_general": "Perturbation theory gives the electronic permittivity and, except in most magnets, the Born charges. Where it can't take the ground state's functional, another stands in. Harmonic vibrations give the ions' part. Against measurements, r²SCAN's electronic permittivity was typically 5% off (HSE06's 2%), at worst 31% high or 66% low, and the top frequency 3%. Across 120 crystals, r²SCAN's static permittivity was typically 4% off below 20, and 21% above. Our DFT code gives the electrons' response and force constants. A repeat uses VASP. Our own scripts take slopes where runs give only forces or Berry phases, impose symmetry and sum rules, find the modes, and apply Gonze and Lee's formulas.", "caveats": ["VASP's response to a field is on a fixed k-mesh, and unlike our DFT code's has no test of its own error."]}, "notes": ["VASP calculated the response to a field from finite fields, and the vibrations at Γ from displacements in r²SCAN, for the crystal as our DFT code relaxed it.", "VASP's response to a field is on a fixed k-mesh, and unlike our DFT code's has no test of its own error. We set its finite fields up to 2.5 times as strong as those from which VASP warns of tunnelling."], "values": {"electronic_permittivity": 8.81, "static_permittivity": 10.6, "refractive_index": 2.967, "birefringence": 0.086, "lowest_optical_vibration_at_Γ_in_cm⁻¹": 40, "highest_vibration_at_Γ_without_the_longitudinal_shift_in_cm⁻¹": 466, "highest_vibration_at_Γ_with_the_longitudinal_shift_in_cm⁻¹": 467}, "structure": {"cell": {"a": 5.318, "c": 19.835}, "sites": [["Cd", "8b", 0.1264, 0.3478, 0.2016], ["P", "8b", 0.0202, 0.0231, 0.6261], ["P", "8b", 0.1925, 0.7147, 0.4348]], "relaxed_in": "r²SCAN", "starting_structure": "a calculated one from the Materials Project"}, "notes_on_the_results": {"notes": ["Electronic permittivity ε∞, with the ions held: 8.97 in the plane of a and b and 8.47 along c, with a mean of 8.81. Well below the gap and above the vibrations, the mean gives a refractive index of 2.967, and the birefringence is 0.086, with the lower index for a field along c.", "Born charges in e, as means over directions: Cd +1.83 (principal values +1.43, +1.84 and +2.23), P1 −1.00 (principal values −1.35, −1.30 and −0.33), P2 −0.84 (principal values −1.37, −1.08 and −0.06).", "Static permittivity, with the ions free and the cell held: 10.7 in the plane of a and b and 10.4 along c, with a mean of 10.6. Of the 1.82 that the ions add to the mean, 0.60 comes from the vibration at 180 cm⁻¹ (kinetic energy 64% P and 36% Cd), 0.46 from that at 201 cm⁻¹ (64% P and 36% Cd) and 0.20 from that at 118 cm⁻¹ (81% P and 19% Cd). The polar vibrations' mean frequency, weighted by what each adds and taken over inverse squares, is 171 cm⁻¹. That leaves out those under 81 cm⁻¹, which together add only 0.08.", "Optical vibrations at Γ, without the longitudinal shift, run from 40 to 466 cm⁻¹, and number 69. The lowest one's kinetic energy is 70% Cd and 30% P, and the highest one's 100% P. With the field that a long polar wave brings, the highest frequency in any direction is 467 cm⁻¹."]}, "run_times": {"this_calculation": ["VASP, r²SCAN finite-field permittivity and Born charges with their ground state (24 atoms, 50 k-points): 11 h on 16 vCPUs (AMD EPYC).", "VASP, r²SCAN forces in one displaced cell for Γ phonons, 18 runs (24 atoms, 32 k-points): 4.3 to 12 min each on 16 vCPUs (AMD EPYC), summing to 1.9 h.", "Together these used 200 vCPU-hours."]}}